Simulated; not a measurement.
{"material": "amorphous SiO₂/largely crystalline HfO₂ with an oxide layer of 75% Mo and 25% V", "family": "dipole layers between amorphous silica and largely crystalline hafnia", "design": {"dopant": "V", "codopant": "Mo", "share": 75}, "added_cations_1e14_per_cm2": {"Mo": 5.44, "V": 1.81}, "method": "Learned potentials made this structure. NEP89 quenched the two films, and PET-MAD relaxed them, and then, with every mass set to 25 u, melted the middle of the stack at 5000 K, held it at 3200 K for 4.5 ps, cooled it to 1400 K in 9 ps and then to 100 K, and relaxed it. r²SCAN at 500 eV (PAW, Γ point, dipole correction) then relaxed it for up to 12 steps, towards 0.12 eV/Å. Atoms tagged 0 stayed where the potentials put them, and those tagged 2 moved as one body. The undoped stacks' and crystalline oxides' values were calculated beforehand in the DFT code, with the same PAW files. A threshold shift is the vacuum step of a blank, which is the same stack with a layer of HfO₂, less this stack's.", "check_against_measurements": "This method missed its check: for six elements, differences between mean shifts were 0.32 V off, where 0.25 was allowed and predicting no change gives 0.44. That supports a large change's direction, and not its size. The other quantities are unchecked. No measured shift was compared for Mo. No measured shift was compared for V.", "limits": "There is no silicon channel, gate metal or fixed charge, and the layer was put at the interface by hand. The potentials have no explicit long-range electrostatics. PET-MAD's energies favour large dipoles more than r²SCAN's do, so it probably exaggerates differences between layers. The slab's free faces can set its gap. The melt's height is fixed by an assumed volume for each oxide, which the added thickness mostly repeats.", "note": "This is one small glass. Its step scatters from glass to glass by 0.6 to 1.2 V, depending on the layer, so only the mean of many is a prediction. A state's shares are as the DFT code divides it among the atoms, and another division would give other shares.", "zero_of_the_shifts": "The blank only adds HfO₂ to HfO₂, which should shift nothing, yet its vacuum step lies 0.26 ± 0.05 V from that of the stack with no layer, for an unknown cause. So the zero of these shifts is unsure by about that much, and those from the blank were mostly more negative than the measured ones. This layer's mean shift is negative from the blank and positive from the stack with no layer, so the calculation doesn't show which way it moves a threshold.", "threshold_shift_of_all_cells_V": {"mean": -0.216, "standard_error": 0.086, "cells": 121, "mean_from_the_stack_with_no_layer": 0.033}, "r2SCAN": {"vacuum_step_hafnia_less_silica_eV": -0.202, "slab_gap_eV": 1.134, "highest_filled_state_shares": {"Si": 0.0, "O": 0.95, "Hf": 0.05, "Mo": 0.0, "V": 0.0}, "lowest_empty_state_shares": {"Si": 0.02, "O": 0.35, "Hf": 0.0, "Mo": 0.61, "V": 0.01}, "threshold_shift_V": -1.039, "largest_force_left_eV_per_angstrom": 0.11, "dopants": {"Mo": {"effective_coordination_number": 4.48, "oxygen_bond_angstrom": 1.827, "share_of_its_oxygens_on_Si": 0.27, "share_of_its_oxygens_on_Hf": 0.35}, "V": {"effective_coordination_number": 3.82, "oxygen_bond_angstrom": 1.722, "share_of_its_oxygens_on_Si": 0.25, "share_of_its_oxygens_on_Hf": 0.62}}, "Si_O_Si_bridges": 42, "oxygens_on_one_Si": 12, "O_O_bonds": 0}, "structure_from_the_learned_potentials": {"cell_angstrom": [10.5, 10.5, 31.0], "elements": "Si Si O O O O Si Si O Si Si Si O O Si O O O O O Si Si Si O Si Si O O Si Si O Si O O O O O Si Si O O O O O O O O O O O Si O Si O O O Si O O O Si O O O O O O O O Si Si O O O O O Hf Hf Hf O O O Hf O O O O O Hf O Hf O Hf O O O O Hf O O Hf O Hf Hf Hf O O Hf Hf O Hf O O O O O Hf O O O O O Hf Hf Hf O Hf O Hf O O O O O O Hf O O O O O Hf O Hf O O O O O O Mo O V O Mo Mo O O Mo O O O Mo O O O O Mo V O O O O O O", "tags": "1110111010001000001010101001111100010000111001100100101001011110011001011121111112121222212121211222122211121122221211122121211222111122222211211111111111111111111111111111111", "positions_angstrom": [[1.26, 0.313, 12.244], [8.042, 1.111, 9.4], [1.937, 5.731, 9.752], [2.651, 1.291, 7.412], [5.349, 4.119, 16.346], [7.999, 9.127, 12.338], [6.34, 0.68, 13.769], [8.625, 1.405, 6.302], [6.432, 6.969, 12.542], [2.862, 2.906, 7.342], [1.826, 6.92, 8.695], [10.411, 3.842, 6.253], [5.115, 0.304, 12.733], [6.499, 3.457, 7.576], [7.624, 4.631, 7.62], [4.256, 3.054, 6.421], [7.015, 5.874, 6.796], [8.949, 10.359, 5.88], [7.788, 0.975, 13.055], [7.37, 8.236, 5.754], [8.785, 0.028, 12.165], [3.783, 0.12, 7.449], [2.202, 4.172, 9.957], [3.461, 9.398, 6.418], [7.667, 7.672, 11.803], [7.291, 8.768, 8.96], [8.755, 1.414, 7.946], [4.344, 8.572, 13.873], [8.626, 3.536, 17.859], [7.388, 3.978, 10.39], [3.944, 10.117, 15.936], [3.922, 9.666, 12.752], [2.096, 7.242, 5.549], [6.136, 8.044, 8.07], [7.091, 1.838, 5.816], [3.84, 6.212, 11.774], [9.135, 4.276, 7.165], [0.604, 6.722, 6.036], [6.324, 7.329, 6.607], [3.176, 3.6, 8.801], [1.079, 1.88, 12.519], [10.302, 10.221, 12.658], [7.254, 2.421, 9.957], [7.843, 4.937, 9.184], [9.776, 2.42, 5.671], [7.467, 7.823, 10.232], [1.714, 8.305, 9.532], [1.421, 3.504, 6.836], [3.222, 7.095, 7.872], [8.616, 4.061, 11.476], [3.409, 7.758, 6.394], [8.639, 8.682, 8.001], [4.998, 9.145, 15.252], [4.869, 7.239, 5.885], [3.739, 9.006, 11.282], [10.0, 7.893, 5.771], [8.78, 8.806, 6.353], [1.721, 0.065, 10.698], [7.026, 10.352, 9.208], [6.09, 4.728, 10.974], [1.158, 3.305, 11.85], [2.669, 3.857, 11.509], [0.741, 3.417, 10.243], [5.224, 0.85, 7.225], [3.758, 9.966, 8.91], [0.316, 4.264, 12.865], [8.36, 7.884, 15.711], [0.204, 5.249, 5.416], [0.657, 6.54, 7.654], [2.74, 9.45, 10.068], [5.748, 2.313, 6.704], [8.979, 0.623, 10.654], [1.039, 2.481, 21.848], [6.295, 2.266, 22.004], [7.932, 2.462, 25.579], [5.116, 2.74, 19.904], [7.457, 6.013, 19.913], [5.213, 4.12, 21.483], [5.059, 7.882, 21.486], [1.038, 4.532, 19.977], [9.028, 4.454, 19.15], [2.682, 5.966, 25.572], [10.078, 7.673, 21.444], [10.373, 2.464, 25.522], [4.792, 5.459, 14.259], [7.934, 5.96, 25.574], [2.675, 9.465, 25.576], [10.327, 7.717, 23.565], [9.078, 7.714, 25.151], [9.491, 2.204, 17.472], [6.491, 9.461, 24.051], [7.159, 2.93, 18.208], [9.079, 0.711, 25.154], [0.899, 6.01, 21.953], [7.604, 4.208, 23.762], [1.343, 0.763, 17.264], [8.992, 9.531, 21.64], [3.825, 0.713, 25.152], [5.078, 0.712, 23.567], [7.607, 0.709, 23.766], [2.486, 2.91, 20.413], [5.078, 7.711, 23.565], [3.826, 7.714, 25.149], [3.828, 4.214, 25.153], [10.158, 0.662, 21.361], [3.829, 9.603, 21.581], [0.737, 2.26, 19.334], [1.242, 5.966, 24.046], [7.577, 9.42, 20.14], [5.996, 6.062, 21.842], [6.492, 5.96, 24.05], [7.606, 7.713, 23.764], [5.078, 4.212, 23.568], [10.329, 0.713, 23.566], [8.79, 0.716, 19.646], [10.374, 5.966, 25.519], [2.325, 9.311, 20.24], [9.035, 2.459, 21.428], [7.114, 4.181, 20.738], [2.356, 7.717, 23.757], [2.357, 0.716, 23.76], [3.725, 2.541, 21.954], [6.491, 2.459, 24.052], [7.355, 2.214, 20.169], [1.239, 9.466, 24.046], [8.886, 5.911, 21.516], [4.764, 0.882, 21.394], [10.37, 9.466, 25.521], [1.242, 2.465, 24.048], [2.68, 2.465, 25.577], [9.881, 6.004, 14.574], [6.227, 7.767, 19.855], [6.378, 9.387, 21.921], [2.626, 6.123, 18.342], [5.116, 9.461, 25.519], [9.079, 4.21, 25.149], [5.122, 2.461, 25.525], [5.124, 5.965, 25.525], [7.927, 9.462, 25.584], [2.356, 4.215, 23.762], [0.962, 7.597, 19.89], [10.034, 4.262, 21.407], [10.328, 4.211, 23.563], [3.345, 0.44, 17.62], [5.958, 2.001, 14.637], [6.378, 9.946, 14.83], [8.732, 4.483, 16.525], [5.606, 5.046, 18.9], [8.74, 7.71, 19.884], [4.878, 1.735, 17.55], [4.946, 3.536, 18.098], [3.197, 3.543, 18.366], [0.097, 1.117, 18.373], [5.029, 3.586, 12.827], [2.108, 6.077, 19.926], [4.812, 3.476, 14.655], [6.227, 0.496, 19.99], [3.261, 7.383, 20.724], [9.138, 5.07, 12.94], [7.654, 6.546, 17.695], [5.542, 7.964, 16.24], [8.961, 6.689, 12.089], [9.239, 6.24, 16.236], [3.078, 0.95, 19.903], [1.019, 9.464, 21.929], [7.428, 9.327, 17.918], [2.463, 10.264, 13.17], [5.187, 5.528, 12.47], [7.144, 8.033, 16.958], [3.241, 2.934, 14.87], [7.801, 4.608, 13.869], [3.275, 9.244, 18.513], [3.396, 4.826, 20.78], [0.544, 10.292, 19.606], [0.048, 6.63, 17.178]]}, "structure_after_r2SCAN": {"cell_angstrom": [10.5, 10.5, 31.0], "elements": "Si Si O O O O Si Si O Si Si Si O O Si O O O O O Si Si Si O Si Si O O Si Si O Si O O O O O Si Si O O O O O O O O O O O Si O Si O O O Si O O O Si O O O O O O O O Si Si O O O O O Hf Hf Hf O O O Hf O O O O O Hf O Hf O Hf O O O O Hf O O Hf O Hf Hf Hf O O Hf Hf O Hf O O O O O Hf O O O O O Hf Hf Hf O Hf O Hf O O O O O O Hf O O O O O Hf O Hf O O O O O O Mo O V O Mo Mo O O Mo O O O Mo O O O O Mo V O O O O O O", "tags": "1110111010001000001010101001111100010000111001100100101001011110011001011121111112121222212121211222122211121122221211122121211222111122222211211111111111111111111111111111111", "positions_angstrom": [[1.544, 0.325, 12.366], [8.076, 1.092, 9.407], [1.878, 5.7, 9.726], [2.651, 1.291, 7.412], [5.985, 3.86, 16.525], [8.442, 9.057, 12.337], [6.488, 0.619, 13.72], [8.625, 1.405, 6.302], [6.703, 7.014, 12.629], [2.862, 2.906, 7.342], [1.826, 6.92, 8.695], [10.411, 3.842, 6.253], [5.237, 0.19, 12.739], [6.499, 3.457, 7.576], [7.624, 4.631, 7.62], [4.256, 3.054, 6.421], [7.015, 5.874, 6.796], [8.949, 10.359, 5.88], [7.869, 0.956, 12.912], [7.37, 8.236, 5.754], [8.981, 0.064, 12.122], [3.783, 0.12, 7.449], [2.259, 4.176, 9.993], [3.461, 9.398, 6.418], [7.916, 7.654, 11.801], [7.291, 8.768, 8.96], [8.755, 1.414, 7.946], [4.615, 8.48, 13.98], [9.301, 3.403, 17.974], [7.536, 3.972, 10.439], [4.413, 10.028, 16.091], [4.099, 9.499, 12.821], [2.096, 7.242, 5.549], [6.136, 8.044, 8.07], [7.091, 1.838, 5.816], [4.071, 6.198, 12.163], [9.135, 4.276, 7.165], [0.604, 6.722, 6.036], [6.324, 7.329, 6.607], [3.176, 3.6, 8.801], [1.788, 1.877, 12.685], [10.486, 10.555, 12.709], [7.337, 2.42, 9.989], [7.843, 4.937, 9.184], [9.776, 2.42, 5.671], [7.516, 7.869, 10.261], [1.774, 8.283, 9.58], [1.421, 3.504, 6.836], [3.222, 7.095, 7.872], [8.87, 4.017, 11.396], [3.409, 7.758, 6.394], [8.639, 8.682, 8.001], [5.4, 9.053, 15.313], [4.869, 7.239, 5.885], [3.877, 8.906, 11.306], [10.0, 7.893, 5.771], [8.78, 8.806, 6.353], [1.891, 0.034, 10.802], [7.026, 10.352, 9.208], [6.335, 4.723, 11.187], [1.482, 3.252, 11.972], [2.851, 4.029, 11.517], [0.939, 3.245, 10.396], [5.224, 0.85, 7.225], [3.758, 9.966, 8.91], [0.468, 4.06, 12.954], [8.859, 7.817, 15.864], [0.204, 5.249, 5.416], [0.657, 6.54, 7.654], [2.845, 9.398, 10.13], [5.748, 2.313, 6.704], [9.091, 0.565, 10.571], [1.802, 2.25, 22.134], [7.065, 2.05, 22.243], [8.698, 2.227, 25.837], [5.896, 2.514, 20.129], [8.217, 5.771, 20.07], [5.973, 3.889, 21.74], [5.806, 7.637, 21.742], [1.741, 4.283, 20.247], [9.657, 4.444, 19.164], [3.448, 5.732, 25.83], [10.813, 7.446, 21.685], [11.139, 2.23, 25.78], [5.336, 5.467, 14.563], [8.7, 5.726, 25.832], [3.441, 9.231, 25.834], [11.093, 7.483, 23.823], [9.844, 7.479, 25.409], [10.278, 2.131, 17.704], [7.257, 9.227, 24.309], [7.898, 2.697, 18.402], [9.845, 0.476, 25.412], [1.672, 5.789, 22.204], [8.37, 3.974, 24.02], [2.01, 0.577, 17.559], [9.739, 9.314, 21.848], [4.591, 0.478, 25.41], [5.843, 0.477, 23.825], [8.372, 0.475, 24.024], [3.218, 2.663, 20.675], [5.844, 7.476, 23.823], [4.591, 7.48, 25.407], [4.594, 3.979, 25.411], [10.94, 0.42, 21.592], [4.589, 9.361, 21.802], [1.401, 2.014, 19.686], [2.008, 5.732, 24.304], [8.301, 9.173, 20.37], [6.719, 5.814, 22.099], [7.258, 5.726, 24.308], [8.371, 7.478, 24.022], [5.843, 3.978, 23.826], [11.095, 0.478, 23.824], [9.561, 0.482, 19.799], [11.14, 5.731, 25.777], [3.071, 9.064, 20.47], [9.799, 2.241, 21.609], [7.865, 3.962, 20.936], [3.121, 7.482, 24.015], [3.122, 0.482, 24.018], [4.492, 2.312, 22.187], [7.256, 2.224, 24.31], [8.113, 2.0, 20.376], [2.005, 9.232, 24.304], [9.65, 5.669, 21.716], [5.527, 0.642, 21.663], [11.135, 9.232, 25.779], [2.008, 2.23, 24.306], [3.446, 2.231, 25.835], [10.11, 5.925, 14.499], [6.961, 7.537, 20.096], [7.134, 9.141, 22.168], [3.28, 5.836, 18.591], [5.882, 9.227, 25.777], [9.844, 3.976, 25.407], [5.888, 2.227, 25.783], [5.89, 5.731, 25.783], [8.693, 9.228, 25.842], [3.122, 3.98, 24.02], [1.698, 7.364, 20.144], [10.808, 4.032, 21.738], [11.094, 3.976, 23.821], [4.022, 0.269, 17.881], [6.092, 1.903, 14.62], [6.701, 9.875, 14.735], [9.275, 4.303, 16.583], [6.366, 4.8, 19.052], [9.485, 7.485, 20.09], [5.652, 1.464, 17.763], [5.688, 3.248, 18.343], [3.934, 3.223, 18.609], [0.757, 0.936, 18.651], [5.114, 3.66, 13.024], [2.833, 5.827, 20.199], [5.165, 3.503, 14.906], [6.994, 0.279, 20.258], [4.033, 7.132, 20.923], [9.361, 4.999, 12.899], [8.203, 6.39, 17.754], [6.068, 7.926, 16.299], [9.176, 6.589, 11.98], [9.676, 6.091, 16.261], [3.833, 0.738, 20.152], [1.779, 9.23, 22.178], [7.979, 9.136, 18.122], [2.613, 10.016, 13.262], [5.483, 5.523, 12.729], [7.644, 7.908, 17.102], [3.588, 3.125, 15.309], [7.997, 4.554, 13.795], [3.998, 9.051, 18.722], [4.148, 4.569, 20.992], [1.304, 10.061, 19.873], [0.587, 6.427, 17.065]]}, "run_times": ["melt and quench of 2 cells with the learned potential PET-MAD, 64 runs (175 atoms): 3,344 to 6,126 s each on 4 vCPUs (AMD EPYC, Intel Xeon).", "r²SCAN relaxation, 128 runs (175 atoms): 108 to 1,922 s each on 16 vCPUs (AMD EPYC, Intel Xeon).", "HSE06 single point, 3 runs (175 atoms): 608 to 1,364 s each on 16 vCPUs (AMD EPYC, Intel Xeon)."]}